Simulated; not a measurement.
{"formula": "ZnSiSb2", "space_group": "I-42d", "property": "band gap under pressure", "method": {"name": "r²SCAN+rVV10, from cells of slightly less and more volume with the shape and atoms relaxed, at 0 K", "program": "dft", "known_error": "In our tests of r²SCAN on nine mostly stiff crystals without moments, the gap's dE/d ln V was on average 1.0 eV from the measured one and its dE/dP 7 meV per GPa, though a soft crystal's error per GPa can be many times that."}, "notes": ["The slopes leave out spin–orbit coupling, which can change them.", "The remaining notes are on the crystal's structure and ground state.", "Without spin–orbit coupling, a narrow gap in r²SCAN+rVV10 of a compound of Sb, Te, Hg or Tl can be too wide as well as too narrow.", "With spin–orbit coupling a gap in r²SCAN+rVV10 is usually too narrow, so it needn't be nearer the real one than the gap without."], "caution": "Some of these results are doubtful; see the notes after them.", "structure": {"cell": {"a": 6.038, "c": 11.898}, "sites": [["Zn", "4a", 0, 0, 0], ["Si", "4b", 0, 0, 0.5], ["Sb", "8d", 0.2541, 0.25, 0.125]], "relaxed_in": "r²SCAN+rVV10", "starting_structure": "a calculated one from the Alexandria database"}, "values": {"gap_slope_with_pressure_meV_per_GPa": null, "gap_slope_with_log_volume_eV": null, "least_direct_gap_slope_with_log_volume_eV": null, "hydrostatic_bulk_modulus_GPa": 59.7}, "ground_state": {"method": "r²SCAN+rVV10", "program": "dft", "energy_above_hull_meV_per_atom": 40, "band_gap_eV": 0.83, "band_gap_with_spin_orbit_eV": 0.64, "magnetic_order": "none"}, "notes_on_the_results": {"notes": ["With 2% less and more volume (steps of 0.02 in ln V), and the shape and atoms relaxed, the pressure changes by +1.25 and −1.14 GPa, which is a bulk modulus of 59.7 GPa. Each 1% of volume changes a by 0.34% and c by 0.32%.", "The r²SCAN+rVV10 gap changes by +23 meV when squeezed and by −44 meV when stretched. Those make no single slope. The squeezed side alone gives a dE/d ln V of −1.16 eV and the stretched side −2.21, and neither counts as a result.", "The least direct gap changes by +38 meV when squeezed and by −139 meV when stretched. Those make no single slope. The squeezed side alone gives a dE/d ln V of −1.92 eV and the stretched side −6.94, and neither counts as a result."]}, "run_times": {"this_property": ["r²SCAN+rVV10 relaxation in a fixed cell, 5 runs (8 atoms, 200 k-points): from 6 s (1 step) to 12 s (3 steps) on 16 vCPUs (AMD EPYC), summing to 37 s.", "r²SCAN+rVV10 single point with band energies, 3 runs (8 atoms): from 7 s (5×5×5 k-mesh, bands at 31 k-points) to 15 s (5×5×5 k-mesh, bands at 37 k-points) on 4 vCPUs (AMD EPYC), summing to 37 s.", "Together these used 12 vCPU-minutes."]}}